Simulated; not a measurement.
{"formula": "AuGeAs", "space_group": "C2", "property": "infrared spectrum", "method": {"name": "r²SCAN, from the harmonic vibrations at Γ and the Born charges", "program": "dft", "known_error": "In our tests of r²SCAN on 200 measured infrared and Raman lines of 41 crystals, half of the frequencies were within 1.6% and nine in ten within 7%, soft ones worst, but no intensity was compared with a measurement."}, "notes": ["By symmetry, the optical modes are 8A + 7B, seen in both Raman and infrared spectra.", "Only a few kinds of bond are examined in naming a mode's motion, so it may also stretch others.", "The lines are at their harmonic, transverse frequencies. Stability away from Γ wasn't calculated. Intensities are areas, averaged over directions and for a mole of the formula as it's written. A relative one has the largest as 100. Brackets give the direction of the field that is absorbed. Only the main shares of the kinetic energy are given.", "The values leave out spin–orbit coupling."], "caution": "Some of these results are doubtful; see the notes after them.", "structure": {"cell": {"a": 7.51, "b": 6.267, "c": 6.338, "beta": 118.85}, "sites": [["Au", "4c", 0.2486, 0, 0.2468], ["Ge", "4c", 0.1858, 0.3693, 0.0791], ["As", "4c", 0.1853, 0.1255, 0.5851]], "relaxed_in": "r²SCAN", "starting_structure": "a calculated one from the Materials Project"}, "values": {"infrared_active_lines": 15, "strongest_line_cm-1": null}, "ground_state": {"method": "r²SCAN", "program": "dft", "energy_above_hull_meV_per_atom": 36, "magnetic_order": "none"}, "notes_on_the_results": {"notes": ["In r²SCAN the gap is only 0.26 eV, under the 0.3 eV that we ask of an infrared spectrum. So the spectrum's numbers are only as calculated, and none but the number of lines counts as a value.", "The second strongest line, at 248 cm⁻¹, is 81% as strong as the strongest, so a small error could make them change places.", "The Born charges, as means over directions and each element's atoms, are −1.24 for Au, 1.55 for Ge and −0.30 for As. A line's dipole needn't follow from the mean Born charges, since their principal values run from −2.06 to −0.53 for Au, from 0.82 to 2.59 for Ge and from −1.67 to 0.54 for As.", "The remaining notes are on the crystal's structure and ground state.", "The crystal lies 36 meV per atom above another structure of this formula, one from our own calculations in space group Cc.", "In r²SCAN, a gap as narrow as this crystal's is often half the real one, or less."]}, "run_times": {"this_property": ["r²SCAN DFPT Γ-point phonons, permittivity and Born charges with their ground state (6 atoms, 300 k-points, 1,690-point k-mesh for the density and further k-points of its own for the field's response): 3.8 min on 16 vCPUs (AMD EPYC)."]}}